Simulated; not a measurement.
{"formula": "Ba0.5Sr0.5MoO4", "space_group": "I4_1/a", "property": "random alloy", "of": {"alloy": "Ba1-xSrxMoO4", "x": 0.5}, "method": {"name": "r²SCAN on a special quasirandom cell of 120 atoms, at 0 K and without the entropy of mixing; the gap is HSE06's without spin–orbit coupling, self-consistent on one k-point, plus what a dense mesh adds in the end members, and with degenerate band edges averaged", "program": "The DFT code, and icet 4.0 for the arrangement", "known_error": "In our tests on 35 oxides of early transition metals to which it gave over 4 eV, HSE06's gap was always wider than the measured one, mostly an edge of absorption, by 1.0 eV on average; in 15 alloys, mostly of tetrahedral semiconductors, its bowing was 0.2 eV off on average."}, "notes": ["A point with no name holds a band edge of an end member, and in the alloy may lie on a valley's slope.", "In our tests two codes' mixing energies differed by up to 1.3 meV per atom, which here would be 0.03 eV in the interaction parameter.", "The distances are means over each shared site's 8 nearest atoms.", "The formation energy is relative to fcc Sr (ferromagnetic in r²SCAN, unlike the real metal; the moments lower that metal by about 8 meV per Sr atom), bcc Ba, bcc Mo and O₂ molecules.", "Coordinates of k are in the reciprocal axes of the conventional cell."], "structure": {"origin_choice": 2, "cell": {"a": 5.512, "c": 12.385}, "sites": [[{"Ba": 0.5, "Sr": 0.5}, "4a", 0, 0.25, 0.125], ["Mo", "4b", 0, 0.25, 0.625], ["O", "16f", 0.1295, 0.016, 0.7044]], "relaxed_in": "r²SCAN", "starting_structure": "one between the relaxed BaMoO4 and SrMoO4, both begun in the structure of BaMoO4, which is a measured one from the Crystallography Open Database"}, "values": {"band_gap_eV": 5.41, "band_gap_with_spin_orbit_eV": 5.41, "gap_type": "direct", "valence_top_at": "Γ", "conduction_bottom_at": "Γ", "gaps_to_the_conduction_edge_at_other_points_eV": {"near k = (0.38, 0.36, 1)": 5.59}, "bowing_at_this_x_eV": 0.03, "end_members_gaps_in_this_structure_eV": {"BaMoO4": 5.59, "SrMoO4": 5.25}, "mixing_energy_meV_per_atom": 6.7, "interaction_parameter_eV_per_shared_site": 0.162, "formation_energy_eV_per_atom": -2.76, "density_g_per_cm3": 4.81, "volume_Å3_per_atom": 15.68, "volume_above_vegards_law_percent": 0.1, "mean_nearest_neighbour_distances_Å": {"Ba–O": 2.74, "Sr–O": 2.63}}, "measured": ["Measured on BaSr(MoO4)2 (alloy, I41/a): band gap 4.71 eV (nanostructure, UV-visible absorption)."], "ground_state": {"method": "r²SCAN", "program": "dft", "energy_above_hull_meV_per_atom": 7}, "notes_on_the_results": {"notes": ["The structure is the supercell's average, in BaMoO4's symmetry, and the atoms lie up to 0.17 Å from its sites. A learned potential took the relaxation's first steps, and DFT finished it."]}, "run_times": {"this_property": ["r²SCAN single point, 2 runs (12 atoms): 10 s (4×4×4 k-mesh, spin-polarised) and 10 s (200 k-points) on 4 vCPUs (Intel Xeon).", "r²SCAN relaxation (12 atoms, 4×4×4 k-mesh, 5 steps): 11 s on 4 vCPUs (Intel Xeon).", "r²SCAN single point with band energies, 2 runs (12 atoms, 4×4×4 k-mesh): 8 s (bands at 3 k-points) and 12 s (bands at 44 k-points) on 4 vCPUs (Intel Xeon).", "The learned potential PET-MAD, first guess at the structure, which DFT may not use (12 atoms): 14 s on 4 vCPUs (AMD EPYC).", "r²SCAN single point, 4 runs (12 atoms): from 8 s (200 k-points) to 10 s (80 k-points) on 4 vCPUs (AMD EPYC), summing to 38 s.", "r²SCAN relaxation (12 atoms, 75 k-points, 5 steps): 9 s on 4 vCPUs (AMD EPYC).", "r²SCAN relaxation (120 atoms, 2×2×2 k-mesh, 4 steps): 80 s on 16 vCPUs (AMD EPYC).", "r²SCAN single point with band energies, 4 runs (12 atoms): from 5 s (10 k-points, bands at 2 k-points) to 11 s (75 k-points, bands at 49 k-points) on 4 vCPUs (AMD EPYC), summing to 29 s.", "r²SCAN single point with band energies (120 atoms, 1 k-point, bands at 5 k-points): 56 s on 16 vCPUs (AMD EPYC).", "The learned potential PET-MAD, relaxations of the shaken end members, with the choice of their supercell (120 atoms): 62 s on 4 vCPUs (AMD EPYC).", "HSE06 single point with band energies, 4 runs (12 atoms, bands at 2 k-points): from 11 s to 23 s (both of those: 32 k-points) on 16 vCPUs (AMD EPYC), summing to 66 s.", "icet and the learned potential PET-MAD, search for a special quasirandom structure, and its relaxation to start DFT from (120 atoms): 93 s on 4 vCPUs (AMD EPYC).", "r²SCAN+SOC single point with band energies, 2 runs (12 atoms, 10 k-points, bands at 2 k-points): 10 to 11 s each on 4 vCPUs (AMD EPYC).", "HSE06 single point with unfolded bands (120 atoms, 1 k-point, bands at 2 k-points): 32 min on 16 vCPUs (AMD EPYC).", "Together these used 9.7 vCPU-hours.", "Its runs, timed or not, include those on its pure end members."]}}